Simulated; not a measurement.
{"formula": "La3GaO6", "space_group": "Cmc2_1", "property": "spin–orbit splittings at the band edges", "method": {"name": "r²SCAN with spin–orbit coupling", "program": "dft", "known_error": "In our tests on 11 semiconductors with no atom heavier than tellurium, r²SCAN's split-off energies were typically 5% under the measured ones (in Carrier and Wei, arXiv:cond-mat/0403409), while its gaps are usually too narrow, and its spin splittings have had only one test against measurement (Sakano et al., arXiv:1205.3005)."}, "notes": ["The bands, and so the gap, were made self-consistent with spin–orbit coupling, with no atom moved.", "Coordinates of k are in the reciprocal axes of the conventional cell.", "The remaining notes are on the crystal's structure and ground state.", "The gap in r²SCAN is typically 20 to 30% too narrow, by our tests."], "structure": {"cell": {"a": 9.403, "b": 11.829, "c": 5.684}, "sites": [["La", "4a", 0, 0.1053, 0], ["La", "8b", 0.1937, 0.3929, 0.0375], ["Ga", "4a", 0, 0.3085, 0.5751], ["O", "4a", 0, 0.286, 0.2537], ["O", "4a", 0, 0.4547, 0.6992], ["O", "8b", 0.1516, 0.2402, 0.7364], ["O", "8b", 0.159, 0.0114, 0.2719]], "relaxed_in": "r²SCAN", "starting_structure": "a calculated one from the Materials Project"}, "values": {"r²SCAN_gap_without_the_coupling_eV": 4.45, "r²SCAN_gap_with_the_coupling_eV": 4.44, "valence_top_at": "near k = (0.39, 0.53, 0)", "conduction_bottom_at": "near k = (0.01, 0.01, 0)", "valence_spin_splitting_meV": 15, "valence_spin_splitting_coefficient_α_eV_Å": 0.1, "conduction_spin_splitting_meV": 0, "conduction_spin_splitting_coefficient_α_eV_Å": "under 0.05"}, "ground_state": {"method": "r²SCAN", "program": "dft", "energy_above_hull_meV_per_atom": 0, "magnetic_order": "none"}, "notes_on_the_results": {"notes": ["Without the coupling, neither edge is a threefold level that lies clear of the other bands, so no split-off energy is given.", "Spins at the valence edge: the band's two branches lie 15 meV apart. The edge lies 0.078 Å⁻¹ from the zone-boundary point k = (0.5, 0.5, 0), where time reversal makes them meet, and 3.9 meV higher than the band there. Near that point they part by 2αk, with a linear coefficient α of 0.10 eV Å along [3 −1 0] and next to nothing across it. The spins keep mostly to one axis, roughly along [1 0 0]. Their component along it makes up 94% of their squared length, with each direction of k weighted by its splitting squared.", "Spins at the conduction edge: the band's two branches lie within 1 meV of each other. Near Γ they have no splitting that is linear in k, or one with a coefficient under 0.05 eV Å."]}, "run_times": {"this_property": ["r²SCAN+SOC single point with band energies (20 atoms, 32 k-points, with a search for the band edges): 5.6 min on 16 vCPUs (AMD EPYC)."]}}